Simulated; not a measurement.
{"case": "Al in place of Si at the interface of WSi₂(110) on Si(001)", "method": "The results below are calculated by density functional theory, and not measured. Each follows the name of its functional. The learned potential PET-MAD relaxed 274 starting structures. From its lowest and displacements of the best, r²SCAN in our DFT code (PAW, 500 eV, Gaussian smearing of 0.1 eV) relaxed 24 to 0.02 eV/Å on a shifted 3×2 k-mesh, and gave the listed sites' values on 6×4. The slab has a dipole correction. Its two ends are held, at the distance that PET-MAD's relaxation or else the clean cell gave, unless r²SCAN's stress across it was over 0.3 GPa and so reset that. HSE06, also in our DFT code, ran on the whole cell at r²SCAN's structures. Its value is its difference from r²SCAN on 3×2, added to r²SCAN's. Taking that on 2×1 instead moves the energies and shifts that are given by up to 0.03 eV. Band edges are the bulk crystal's in the same functional, placed in the cell by the potential at its atoms. For the lower density, only each region's lowest site, and any undistorted rival of a distorted one, were relaxed again by r²SCAN in a wider cell, with spin where they had it and values on 2×3. The meshes leave a change of under about 0.03 eV between the densities unresolved. A site has spin only where a moment is given. Nothing has spin–orbit coupling.", "check_against_measurements": "This method failed its check against measurements: r²SCAN missed 14 segregation and partition energies at silicides and germanides by 0.46 eV (root mean square), against 0.28 eV for guessing zero, though nearly all of those rest on one study each and about half weren't at equilibrium. Its shifts at the lowest site missed 22 measured changes in the effective barrier, mostly at unknown densities of dopant, by 0.26 eV, against 0.29 eV for guessing no change, and had the right sign for only 11 of the 15 that were 0.1 eV or more. No measurement tested the segregation energy from the semiconductor's interior, which site is lowest, the barriers themselves, or any value in HSE06 or at the lower density.", "numerical_checks": "In 24 cases at contacts, r²SCAN single points in VASP came within 0.08 eV of our DFT code's for one segregation energy each and any shift, and a finer k-mesh moved those by up to 0.04 eV. A longer search found no lower site for that energy but for a form of Se in Si that only a dense sheet can take. A slab thinner by a fifth moved four dopants' energies at one contact by up to 0.07 eV from the semiconductor's interior and 0.13 eV from the metal's.", "limits": "This is one ordered interface at 0 K, with one dopant atom in each cell. It has no steps, dislocations, vacancies, clusters or second phases, which can dominate a real sample, and nothing tests whether so much of the dopant would dissolve.", "interface": "Calculated figures here are r²SCAN's, unless another method is named. WSi₂ (C11b, space group I4/mmm, with a = 3.21 and c = 7.80 Å before straining) is laid with its (110) face on Si(001), and its [1 −1 1] direction along the semiconductor's [1 1 0]. The semiconductor has r²SCAN's own lattice, and the contact is strained to fit it, by +2.3% along that direction and −1.9% across it, with a shear strain of 0.3%. This orientation was picked because it fits a small cell, and needn't be the one in which a real film grows. The Si ends in a plane of 6 Si, with 2 bonds between those atoms. The next plane has 1 Si, and the one over it 10 Si and 5 W. At the interface, 1 Si lies off the contact's own sites, and is counted with it. The bonds from the semiconductor to the contact, up to 1.2 times the sum of the covalent radii, are 6 Si–W of 2.44 to 2.66 Å and 4 Si–Si of 2.41 to 2.55 Å. The slab has 29 Å of the semiconductor under 16 Å of the contact. The contact's far face is held on the strained crystal's sites, and is bare. Hydrogen closes every bond of the semiconductor's far face. The learned potential PET-MAD searched over where each crystal ends and how the two lie, with single atoms of W and Si added or removed, and r²SCAN relaxed 10 of its lowest structures. The lowest of those was taken. Short anneals with that potential then found no lower arrangement of the same atoms. The search may have missed a lower structure, and kept only abrupt ones, so any mixing or further reaction of the two crystals is left out. The structure wasn't compared with a measured one.", "definitions": "The segregation energy is that of the cell with Al on the lowest site found at the interface, less that with it on the lowest found in one side's interior, both in place of Si. It is negative where the dopant prefers the interface, which reaches from about 3.6 Å under the boundary to 3.3 Å over it. The boundary is the height at which Si, below, meets WSi₂. The energies in sites count from that lowest site at the interface. Every cell is neutral and has one dopant, so in an interior too the dopants form a sheet. Its carriers can pass to the other side, 1 to 2 nm away, so that reference isn't a bulk crystal's at a set Fermi level. The shift is the doped cell's barrier for electrons less the clean cell's, from the electrostatic potential at the deep atoms of each side, so that it includes any band bending in the first 1 to 2 nm. The barrier for holes changes by as much the other way. A barrier lies between the Fermi level and a band edge of bulk Si, and is negative where the Fermi level is in that band. Al was also tried in place of W or as an interstitial, with DFT only where the potential put that near the lowest. Sites that replace different atoms are compared at the chemical potentials that the crystals Si and WSi₂ set.", "warnings": ["Some of these results are doubtful; see the notes after them."], "dopant_density_in_1e14_per_cm2": 1.12, "segregation_energy_eV": {"from the interior of Si": {"r2SCAN": -1.41, "HSE06": -1.6}, "from the interior of WSi₂": {"r2SCAN": -0.38, "HSE06": -0.46}}, "electron_barrier_shift_eV": {"r2SCAN": -0.04, "HSE06": -0.08}, "lowest_site_at_the_interface": {"relaxed_in": "r2SCAN", "place": "the second atomic layer of WSi₂", "sort": "in place of Si", "height_over_the_boundary_A": 1.8, "neighbours": "5 Si at 2.57 to 2.81 Å and 4 W at 2.65 to 2.89 Å", "replaces_atom": 153}, "partition_energy_eV": {"inside WSi₂ less inside Si": {"r2SCAN": -1.02, "HSE06": -1.14}}, "barriers_eV": {"r2SCAN": {"clean": {"for electrons": 0.59, "for holes": 0.19}, "doped": {"for electrons": 0.55, "for holes": 0.23}}, "HSE06": {"clean": {"for electrons": 0.83, "for holes": 0.32}, "doped": {"for electrons": 0.75, "for holes": 0.4}}}, "at_a_lower_density_in_r2SCAN": {"dopant_density_in_1e14_per_cm2": 0.56, "segregation_energy_eV": {"from the interior of Si": -1.4, "from the interior of WSi₂": -0.36}, "electron_barrier_shift_eV": -0.02, "neighbours_at_the_interface": "5 Si at 2.58 to 2.79 Å and 4 W at 2.66 to 2.88 Å"}, "sites": [{"relaxed_in": "r2SCAN", "place": "the interior of Si", "sort": "in place of Si", "height_over_the_boundary_A": -13.7, "neighbours": "4 Si at 2.42 to 2.43 Å", "replaces_atom": 64, "counts_as_the_interface": false, "energy_eV": {"r2SCAN": 1.41, "HSE06": 1.6}, "raises_the_upper_ends_levels_against_the_lowers_by_eV": {"r2SCAN": -0.21}}, {"relaxed_in": "r2SCAN", "place": "the seventh atomic layer of Si", "sort": "in place of Si", "height_over_the_boundary_A": -8.3, "neighbours": "4 Si at 2.42 to 2.43 Å", "replaces_atom": 108, "counts_as_the_interface": false, "energy_eV": {"r2SCAN": 1.35}, "raises_the_upper_ends_levels_against_the_lowers_by_eV": {"r2SCAN": -0.19}}, {"relaxed_in": "r2SCAN", "place": "the third atomic layer of Si", "sort": "in place of Si", "height_over_the_boundary_A": -2.7, "neighbours": "4 Si at 2.42 to 2.51 Å", "replaces_atom": 118, "counts_as_the_interface": true, "energy_eV": {"r2SCAN": 0.89, "HSE06": 0.93}, "electron_barrier_shift_eV": {"r2SCAN": 0.16, "HSE06": 0.18}}, {"relaxed_in": "r2SCAN", "place": "the first atomic layer of Si", "sort": "in place of Si", "height_over_the_boundary_A": -0.1, "neighbours": "3 Si at 2.43 to 2.53 Å and 1 W at 2.71 Å", "replaces_atom": 137, "counts_as_the_interface": true, "energy_eV": {"r2SCAN": 0.36}, "electron_barrier_shift_eV": {"r2SCAN": -0.04}}, {"relaxed_in": "r2SCAN", "place": "the second atomic layer of WSi₂", "sort": "in place of Si", "height_over_the_boundary_A": 1.8, "neighbours": "5 Si at 2.55 to 2.82 Å and 4 W at 2.67 to 2.94 Å", "replaces_atom": 147, "counts_as_the_interface": true, "energy_eV": {"r2SCAN": 0.0, "HSE06": 0.04}, "electron_barrier_shift_eV": {"r2SCAN": -0.02, "HSE06": -0.06}}, {"relaxed_in": "r2SCAN", "place": "the second atomic layer of WSi₂", "sort": "in place of Si", "height_over_the_boundary_A": 1.8, "neighbours": "5 Si at 2.57 to 2.81 Å and 4 W at 2.65 to 2.89 Å", "replaces_atom": 153, "counts_as_the_interface": true, "energy_eV": {"r2SCAN": 0.0, "HSE06": 0.0}, "electron_barrier_shift_eV": {"r2SCAN": -0.04, "HSE06": -0.08}}, {"relaxed_in": "r2SCAN", "place": "the second atomic layer of WSi₂", "sort": "in place of Si", "height_over_the_boundary_A": 1.9, "neighbours": "5 Si at 2.58 to 2.79 Å and 4 W at 2.64 to 2.91 Å", "replaces_atom": 162, "counts_as_the_interface": true, "energy_eV": {"r2SCAN": 0.06}, "electron_barrier_shift_eV": {"r2SCAN": 0.0}}, {"relaxed_in": "r2SCAN", "place": "the second atomic layer of WSi₂", "sort": "in place of Si", "height_over_the_boundary_A": 1.9, "neighbours": "6 Si at 2.56 to 2.84 Å and 4 W at 2.66 to 2.86 Å", "replaces_atom": 174, "counts_as_the_interface": true, "energy_eV": {"r2SCAN": 0.06}, "electron_barrier_shift_eV": {"r2SCAN": -0.06}}, {"relaxed_in": "r2SCAN", "place": "the interior of WSi₂", "sort": "in place of Si", "height_over_the_boundary_A": 8.9, "neighbours": "5 Si at 2.56 to 2.64 Å and 5 W at 2.62 to 2.69 Å", "replaces_atom": 218, "counts_as_the_interface": false, "energy_eV": {"r2SCAN": 0.38, "HSE06": 0.46}}], "change_in_an_electrons_potential_energy": {"about": "In r²SCAN, with the dopant on that lowest site: the median over the other atoms in slices of 4 Å, against the deep atoms of Si.", "height_over_the_boundary_A": [-29, -26, -22, -18, -14, -10, -6, -2, 2, 6, 10, 15], "eV": [0.0, 0.0, 0.0, 0.0, 0.0, 0.0, 0.0, 0.01, 0.04, 0.06, 0.04, 0.04]}, "structures": {"about": "Cartesian positions in Å, both relaxed in r²SCAN. The doped one has the lowest site at the interface, and began from PET-MAD's relaxed structure. Atoms count from 1.", "cell": [[-7.6993, 0.0, 0.0], [-3.8496, -11.5489, 0.0], [0.0, 0.0, 58.7165]], "boundary_z": 36.51, "held_atoms": [1, 2, 9, 10, 17, 18, 25, 26, 33, 34, 41, 42, 49, 50, 51, 52, 53, 54, 55, 56, 57, 58, 59, 60, 196, 198, 199, 200, 201, 202, 208, 210, 211, 212, 213, 214, 220, 222, 223, 224, 225, 226, 232, 234, 235, 236, 237, 238, 244, 246, 247, 248, 249, 250], "clean": ["Si -3.859 -9.932 7.873", "Si -5.785 -1.885 9.159", "Si -9.632 -11.513 10.518", "Si -3.857 -3.852 11.878", "Si -3.856 -1.927 13.238", "Si -1.930 -5.773 14.601", "Si -1.929 -3.848 15.961", "Si -7.703 -7.699 17.323", "Si -3.859 -6.082 7.873", "Si -9.634 -9.584 9.159", "Si -9.632 -7.663 10.518", "Si -3.857 -0.002 11.878", "Si -7.705 -9.626 13.239", "Si -1.930 -1.924 14.600", "Si -1.929 0.001 15.960", "Si -7.703 -3.848 17.323", "Si -7.709 -9.932 7.874", "Si -1.935 -1.885 9.159", "Si -5.782 -11.513 10.518", "Si -7.707 -3.852 11.878", "Si -7.705 -1.927 13.238", "Si -5.780 -5.773 14.601", "Si -5.778 -3.848 15.961", "Si -3.853 -7.699 17.323", "Si -7.709 -6.082 7.873", "Si -5.784 -9.584 9.159", "Si -5.782 -7.664 10.518", "Si -0.007 -0.002 11.878", "Si -3.856 -9.626 13.239", "Si -5.780 -1.924 14.599", "Si -5.779 0.001 15.960", "Si -3.853 -3.848 17.323", "Si -7.709 -2.233 7.873", "Si -5.784 -5.735 9.158", "Si -5.783 -3.814 10.518", "Si -3.857 -7.701 11.878", "Si -3.856 -5.776 13.239", "Si -9.630 -9.623 14.600", "Si -9.628 -7.698 15.961", "Si -3.853 0.001 17.321", "Si -3.860 -2.232 7.873", "Si -1.935 -5.735 9.158", "Si -1.933 -3.814 10.518", "Si -7.707 -7.701 11.878", "Si -7.705 -5.776 13.239", "Si -5.780 -9.623 14.600", "Si -5.778 -7.698 15.961", "Si -0.004 0.000 17.322", "H -3.859 -11.405 7.671", "H -3.859 -9.365 6.501", "H -3.859 -5.514 6.500", "H -3.860 -7.555 7.669", "H -7.709 -9.366 6.501", "H -7.709 -11.405 7.672", "H -7.709 -7.556 7.669", "H -7.709 -5.515 6.500", "H -7.709 -3.706 7.670", "H -7.709 -1.666 6.500", "H -3.860 -1.665 6.500", "H -3.859 -3.705 7.670", "Si -7.701 -5.773 18.683", "Si -5.776 -9.625 20.045", "Si -5.774 -7.700 21.403", "Si -3.850 -11.547 22.775", "Si -3.846 -9.618 24.134", "Si -5.771 -1.928 25.496", "Si -9.614 -11.547 26.852", "Si -3.850 -3.865 28.211", "Si -7.701 -1.923 18.684", "Si -5.776 -5.773 20.045", "Si -5.775 -3.847 21.405", "Si -3.849 -7.701 22.763", "Si -3.850 -5.778 24.123", "Si -9.616 -9.620 25.493", "Si -9.612 -7.689 26.847", "Si -7.691 -11.539 28.219", "Si -3.852 -5.773 18.683", "Si -9.626 -9.625 20.045", "Si -9.624 -7.700 21.402", "Si -3.848 0.000 22.772", "Si -7.694 -9.620 24.129", "Si -1.924 -1.926 25.498", "Si -5.771 -11.540 26.851", "Si -7.697 -3.874 28.206", "Si -3.852 -1.922 18.684", "Si -1.926 -5.773 20.045", "Si -1.926 -3.848 21.406", "Si -7.699 -7.699 22.763", "Si -7.699 -5.773 24.119", "Si -5.772 -9.613 25.496", "Si -5.778 -7.687 26.862", "Si -3.843 -11.544 28.205", "Si -7.701 -9.625 18.683", "Si -1.927 -1.923 20.046", "Si -1.924 0.001 21.410", "Si -7.699 -3.845 22.766", "Si -7.698 -1.924 24.135", "Si -5.777 -5.778 25.481", "Si -5.772 -3.863 26.847", "Si -3.836 -7.678 28.200", "Si -3.852 -9.625 18.683", "Si -5.776 -1.921 20.046", "Si -9.624 -11.547 21.411", "Si -3.850 -3.849 22.768", "Si -3.847 -1.927 24.133", "Si -1.922 -5.775 25.478", "Si -1.925 -3.862 26.849", "Si -7.703 -7.688 28.235", "Si -3.843 -1.934 29.552", "Si -1.915 -5.759 30.998", "Si -1.865 -3.809 32.357", "Si -7.686 -7.743 33.698", "Si -7.615 -5.819 35.029", "Si -5.830 -9.978 36.377", "Si -7.712 -9.616 29.594", "Si -1.910 -1.951 30.899", "Si -1.946 -0.008 32.196", "Si -7.570 -3.871 33.666", "Si -7.629 -1.985 35.102", "Si -7.695 -1.941 29.536", "Si -5.743 -5.791 30.966", "Si -5.698 -3.829 32.271", "Si -3.848 -7.702 33.745", "Si -3.809 -5.706 35.059", "Si -9.666 -10.299 36.232", "Si -3.846 -9.600 29.543", "Si -5.777 -1.930 30.890", "Si -5.871 -0.021 32.250", "Si -3.818 -3.772 33.709", "Si -3.863 -1.732 34.974", "Si -9.541 -5.638 36.378", "Si -3.825 -5.777 29.597", "Si -9.660 -9.606 30.946", "Si -9.631 -7.699 32.352", "Si -7.743 -11.502 33.479", "Si -7.717 -9.713 34.992", "Si -2.394 -0.835 36.584", "Si -7.690 -5.770 29.617", "Si -5.753 -9.601 30.909", "Si -5.754 -7.723 32.338", "Si -0.096 -0.054 33.645", "Si -3.905 -9.700 35.030", "Si -5.749 -1.143 36.285", "Si -4.733 -11.378 38.535", "W -2.192 -2.159 38.755", "Si -6.703 -10.239 40.854", "Si -3.483 -9.100 38.624", "W -4.146 -0.997 40.884", "Si -8.623 -9.089 43.136", "Si -5.411 -7.937 40.877", "W -9.902 -11.409 43.165", "Si -7.344 -6.800 43.137", "Si -4.757 -2.187 38.504", "W -6.052 -4.476 38.666", "Si -6.702 -0.994 40.865", "Si -7.362 -11.358 38.553", "W -7.973 -3.323 40.913", "Si -4.770 -11.390 43.148", "Si -9.256 -10.248 40.815", "W -2.205 -2.167 43.164", "Si -3.492 -9.110 43.139", "Si -4.733 -6.825 38.533", "W -6.044 -9.110 38.731", "Si -6.699 -5.640 40.864", "Si -3.510 -4.477 38.669", "W -7.990 -7.931 40.917", "Si -8.619 -4.470 43.154", "Si -5.409 -3.320 40.867", "W -9.910 -6.786 43.174", "Si -7.334 -2.177 43.144", "Si -8.592 -4.513 38.668", "W -9.892 -6.735 38.684", "Si -2.860 -3.321 40.901", "Si -7.336 -2.198 38.634", "W -4.142 -5.634 40.918", "Si -4.769 -2.151 43.139", "Si -1.560 -0.989 40.881", "W -6.057 -4.475 43.172", "Si -7.344 -11.418 43.130", "Si -8.620 -9.021 38.434", "W -9.916 -11.390 38.593", "Si -2.854 -7.940 40.876", "Si -7.331 -6.887 38.595", "W -4.119 -10.256 40.919", "Si -4.773 -6.778 43.153", "Si -9.274 -5.647 40.875", "W -6.057 -9.100 43.171", "Si -3.493 -4.490 43.149", "Si -1.346 -3.157 36.653", "Si -5.716 -5.312 36.401", "Si -2.846 -7.933 45.414", "W -4.130 -10.253 45.430", "Si -4.769 -6.777 47.685", "Si -9.265 -5.645 45.417", "W -6.054 -9.098 47.687", "Si -6.692 -5.619 49.948", "Si -3.489 -4.489 47.685", "W -7.977 -7.943 49.948", "Si -8.617 -4.464 52.216", "Si -5.412 -3.338 49.948", "W -9.902 -6.788 52.216", "Si -7.337 -2.183 52.217", "Si -6.697 -10.242 45.411", "W -4.129 -1.014 45.426", "Si -8.618 -9.087 47.683", "Si -5.417 -7.956 45.415", "W -9.903 -11.408 47.685", "Si -2.842 -7.928 49.948", "Si -7.339 -6.800 47.684", "W -4.127 -10.253 49.948", "Si -4.767 -6.774 52.216", "Si -9.262 -5.647 49.948", "W -6.052 -9.098 52.216", "Si -3.488 -4.493 52.217", "Si -2.845 -3.311 45.418", "W -4.131 -5.633 45.433", "Si -4.768 -2.155 47.685", "Si -1.564 -1.023 45.417", "W -6.053 -4.477 47.687", "Si -6.692 -0.999 49.948", "Si -7.339 -11.420 47.685", "W -7.977 -3.323 49.948", "Si -4.767 -11.393 52.216", "Si -9.262 -10.267 49.948", "W -2.203 -2.168 52.216", "Si -3.488 -9.112 52.217", "Si -6.694 -1.000 45.411", "W -7.981 -3.321 45.428", "Si -4.769 -11.395 47.685", "Si -9.264 -10.264 45.411", "W -2.204 -2.167 47.687", "Si -6.692 -10.238 49.948", "Si -3.489 -9.110 47.686", "W -4.127 -1.014 49.948", "Si -8.617 -9.083 52.216", "Si -5.412 -7.957 49.948", "W -9.902 -11.408 52.216", "Si -7.337 -6.802 52.217", "Si -6.695 -5.622 45.413", "W -7.981 -7.943 45.430", "Si -8.618 -4.466 47.685", "Si -5.414 -3.333 45.413", "W -9.903 -6.788 47.688", "Si -2.842 -3.309 49.948", "Si -7.338 -2.179 47.685", "W -4.127 -5.633 49.948", "Si -4.767 -2.154 52.216", "Si -1.563 -1.028 49.948", "W -6.052 -4.478 52.216", "Si -7.337 -11.422 52.217"], "doped": ["Si -3.859 -9.932 7.841", "Si -5.785 -1.885 9.126", "Si -9.639 -11.513 10.485", "Si -3.865 -3.848 11.845", "Si -3.869 -1.923 13.205", "Si -1.945 -5.767 14.568", "Si -1.949 -3.841 15.929", "Si -7.724 -7.690 17.290", "Si -3.859 -6.082 7.840", "Si -9.634 -9.584 9.126", "Si -9.639 -7.663 10.485", "Si -3.865 0.002 11.845", "Si -7.718 -9.622 13.206", "Si -1.945 -1.918 14.567", "Si -1.949 0.008 15.927", "Si -7.724 -3.839 17.290", "Si -7.709 -9.932 7.841", "Si -1.935 -1.885 9.126", "Si -5.789 -11.513 10.485", "Si -7.715 -3.848 11.845", "Si -7.718 -1.923 13.205", "Si -5.795 -5.767 14.568", "Si -5.798 -3.841 15.928", "Si -3.875 -7.690 17.290", "Si -7.709 -6.082 7.840", "Si -5.784 -9.584 9.126", "Si -5.789 -7.663 10.485", "Si -0.016 0.002 11.845", "Si -3.869 -9.622 13.206", "Si -5.795 -1.918 14.567", "Si -5.799 0.008 15.927", "Si -3.875 -3.839 17.290", "Si -7.709 -2.233 7.840", "Si -5.784 -5.735 9.125", "Si -5.789 -3.814 10.485", "Si -3.865 -7.697 11.846", "Si -3.869 -5.772 13.206", "Si -9.644 -9.616 14.567", "Si -9.648 -7.691 15.929", "Si -3.875 0.010 17.288", "Si -3.860 -2.232 7.840", "Si -1.935 -5.735 9.125", "Si -1.939 -3.814 10.485", "Si -7.715 -7.697 11.845", "Si -7.718 -5.772 13.206", "Si -5.795 -9.616 14.567", "Si -5.798 -7.691 15.929", "Si -0.025 0.010 17.289", "H -3.859 -11.405 7.638", "H -3.859 -9.365 6.468", "H -3.859 -5.514 6.467", "H -3.860 -7.555 7.636", "H -7.709 -9.365 6.468", "H -7.709 -11.405 7.639", "H -7.709 -7.555 7.636", "H -7.709 -5.515 6.467", "H -7.709 -3.706 7.638", "H -7.709 -1.666 6.468", "H -3.860 -1.665 6.468", "H -3.859 -3.705 7.637", "Si -7.728 -5.763 18.650", "Si -5.804 -9.613 20.012", "Si -5.808 -7.687 21.370", "Si -3.884 -11.532 22.743", "Si -3.887 -9.603 24.102", "Si -5.812 -1.911 25.464", "Si -9.662 -11.529 26.818", "Si -3.897 -3.846 28.179", "Si -7.728 -1.913 18.651", "Si -5.804 -5.761 20.012", "Si -5.808 -3.834 21.372", "Si -3.884 -7.686 22.731", "Si -3.890 -5.762 24.089", "Si -9.659 -9.601 25.461", "Si -9.661 -7.668 26.815", "Si -7.740 -11.519 28.186", "Si -3.878 -5.763 18.651", "Si -9.654 -9.613 20.012", "Si -9.658 -7.687 21.370", "Si -3.883 0.016 22.740", "Si -7.735 -9.604 24.098", "Si -1.965 -1.908 25.466", "Si -5.818 -11.523 26.819", "Si -7.746 -3.854 28.173", "Si -3.878 -1.912 18.651", "Si -1.954 -5.761 20.012", "Si -1.959 -3.835 21.372", "Si -7.734 -7.684 22.730", "Si -7.739 -5.757 24.086", "Si -5.814 -9.596 25.464", "Si -5.824 -7.667 26.828", "Si -3.890 -11.525 28.173", "Si -7.728 -9.615 18.651", "Si -1.955 -1.910 20.013", "Si -1.958 0.014 21.378", "Si -7.734 -3.830 22.733", "Si -7.738 -1.909 24.103", "Si -5.818 -5.760 25.447", "Si -5.819 -3.846 26.815", "Si -3.887 -7.655 28.170", "Si -3.878 -9.615 18.651", "Si -5.804 -1.909 20.013", "Si -9.658 -11.534 21.379", "Si -3.885 -3.833 22.734", "Si -3.887 -1.911 24.100", "Si -1.965 -5.756 25.444", "Si -1.972 -3.843 26.817", "Si -7.752 -7.663 28.199", "Si -3.898 -1.914 29.520", "Si -1.972 -5.740 30.970", "Si -1.942 -3.786 32.323", "Si -7.728 -7.722 33.666", "Si -7.676 -5.793 34.993", "Si -5.889 -10.004 36.364", "Si -7.764 -9.591 29.554", "Si -1.967 -1.930 30.864", "Si -2.008 0.016 32.154", "Si -7.660 -3.831 33.640", "Si -7.756 -1.912 35.062", "Si -7.748 -1.922 29.505", "Si -5.804 -5.761 30.939", "Si -5.771 -3.801 32.256", "Si -3.907 -7.675 33.711", "Si -3.862 -5.685 35.034", "Si -9.718 -10.227 36.208", "Si -3.896 -9.580 29.510", "Si -5.833 -1.910 30.861", "Si -5.917 0.007 32.209", "Si -3.888 -3.746 33.689", "Si -3.948 -1.715 34.966", "Si -9.595 -5.680 36.362", "Si -3.882 -5.754 29.570", "Si -9.707 -9.579 30.909", "Si -9.680 -7.680 32.327", "Si -7.798 -11.491 33.455", "Si -7.767 -9.699 34.956", "Si -2.327 -0.925 36.493", "Si -7.746 -5.748 29.587", "Si -5.808 -9.576 30.870", "Si -5.806 -7.698 32.298", "Si -0.151 0.005 33.586", "Si -3.979 -9.664 35.004", "Si -5.865 -1.046 36.216", "Si -4.738 -11.386 38.582", "W -2.117 -2.154 38.738", "Si -6.691 -10.245 40.861", "Si -3.478 -9.094 38.620", "W -4.122 -0.995 40.895", "Si -8.612 -9.096 43.137", "Si -5.398 -7.949 40.876", "W -9.892 -11.413 43.163", "Si -7.333 -6.807 43.141", "Al -4.738 -2.207 38.341", "W -6.062 -4.546 38.661", "Si -6.672 -1.004 40.840", "Si -7.342 -11.422 38.606", "W -7.961 -3.332 40.918", "Si -4.757 -11.395 43.148", "Si -9.244 -10.251 40.814", "W -2.193 -2.174 43.164", "Si -3.480 -9.113 43.143", "Si -4.724 -6.832 38.545", "W -6.044 -9.131 38.722", "Si -6.689 -5.655 40.880", "Si -3.509 -4.471 38.671", "W -7.977 -7.939 40.921", "Si -8.609 -4.474 43.156", "Si -5.393 -3.330 40.829", "W -9.899 -6.793 43.179", "Si -7.321 -2.180 43.140", "Si -8.587 -4.533 38.697", "W -9.888 -6.737 38.685", "Si -2.847 -3.314 40.879", "Si -7.292 -2.231 38.639", "W -4.125 -5.644 40.917", "Si -4.761 -2.161 43.136", "Si -1.533 -0.997 40.894", "W -6.046 -4.480 43.171", "Si -7.333 -11.425 43.125", "Si -8.617 -9.016 38.438", "W -9.918 -11.346 38.557", "Si -2.841 -7.944 40.877", "Si -7.319 -6.894 38.598", "W -4.102 -10.261 40.917", "Si -4.761 -6.783 43.155", "Si -9.262 -5.655 40.886", "W -6.045 -9.105 43.173", "Si -3.482 -4.493 43.142", "Si -1.332 -3.216 36.662", "Si -5.780 -5.308 36.369", "Si -2.838 -7.937 45.416", "W -4.123 -10.256 45.431", "Si -4.765 -6.778 47.685", "Si -9.257 -5.648 45.417", "W -6.050 -9.100 47.687", "Si -6.692 -5.619 49.948", "Si -3.485 -4.491 47.684", "W -7.977 -7.943 49.948", "Si -8.617 -4.464 52.216", "Si -5.412 -3.338 49.948", "W -9.902 -6.788 52.216", "Si -7.337 -2.183 52.217", "Si -6.689 -10.246 45.410", "W -4.122 -1.018 45.427", "Si -8.614 -9.089 47.683", "Si -5.409 -7.959 45.416", "W -9.899 -11.409 47.686", "Si -2.842 -7.928 49.948", "Si -7.335 -6.801 47.683", "W -4.127 -10.253 49.948", "Si -4.767 -6.774 52.216", "Si -9.262 -5.647 49.948", "W -6.052 -9.098 52.216", "Si -3.488 -4.493 52.217", "Si -2.839 -3.315 45.416", "W -4.123 -5.636 45.434", "Si -4.765 -2.158 47.683", "Si -1.557 -1.027 45.414", "W -6.050 -4.479 47.687", "Si -6.692 -0.999 49.948", "Si -7.335 -11.421 47.684", "W -7.977 -3.323 49.948", "Si -4.767 -11.393 52.216", "Si -9.262 -10.267 49.948", "W -2.203 -2.168 52.216", "Si -3.488 -9.112 52.217", "Si -6.686 -1.004 45.409", "W -7.973 -3.324 45.429", "Si -4.765 -11.398 47.684", "Si -9.257 -10.269 45.410", "W -2.200 -2.169 47.687", "Si -6.692 -10.238 49.948", "Si -3.485 -9.112 47.685", "W -4.127 -1.014 49.948", "Si -8.617 -9.083 52.216", "Si -5.412 -7.957 49.948", "W -9.902 -11.408 52.216", "Si -7.337 -6.802 52.217", "Si -6.687 -5.624 45.411", "W -7.973 -7.948 45.431", "Si -8.614 -4.467 47.684", "Si -5.406 -3.336 45.412", "W -9.899 -6.790 47.688", "Si -2.842 -3.309 49.948", "Si -7.334 -2.180 47.684", "W -4.127 -5.633 49.948", "Si -4.767 -2.154 52.216", "Si -1.563 -1.028 49.948", "W -6.052 -4.478 52.216", "Si -7.337 -11.422 52.217"]}, "notes_on_the_results": {"warnings": ["On some of the other sites r²SCAN's Fermi level reaches a band edge, which limits their shifts."]}, "run_times": ["r²SCAN relaxation in our DFT code, 26 runs (250 to 251 atoms): 363 to 943 s each on 16 vCPUs (AMD EPYC).", "search of the dopant's sites with the learned potential PET-MAD (250 atoms): 1,274 s on 16 vCPUs (AMD EPYC).", "r²SCAN single point in our DFT code, 15 runs (2 to 250 atoms): 3 to 878 s each on 16 vCPUs (AMD EPYC).", "r²SCAN single point in our DFT code, 15 runs (250 to 500 atoms): 191 to 1,089 s each on 32 vCPUs (AMD EPYC, Intel Xeon).", "run in our DFT code that needed a larger machine, 2 runs (250 atoms): 316 to 386 s each on 16 vCPUs (AMD EPYC).", "HSE06 single point in our DFT code, 11 runs (250 atoms): 130 to 441 s each on 32 vCPUs (AMD EPYC).", "HSE06 single point in our DFT code (250 atoms): 229 s on 16 vCPUs (AMD EPYC).", "r²SCAN relaxation in our DFT code, 4 runs (500 atoms): 629 to 967 s each on 32 vCPUs (AMD EPYC).", "r²SCAN band edges of a bulk crystal in our DFT code, 2 runs (2 atoms): 5 s each on 16 vCPUs (AMD EPYC).", "HSE06 band edges of a bulk crystal in our DFT code (2 atoms): 7 s on 16 vCPUs (AMD EPYC)."]}